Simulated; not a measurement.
{"title": "A matched pair for the selective deposition of Mo: MoO₂Br₂, with no inhibitor, on Mo(110) and on hydroxylated Si₃N₄", "precursor": "MoO₂Br₂ [dibromodioxomolybdenum]", "co-reactant": "H₂ [hydrogen]", "series": ["Selective deposition: each precursor, with no inhibitor, on two surfaces. The first is bare Mo(110), and the second is β-Si₃N₄(0001) with 6.0 OH and 6.0 NH per nm²", "Selective deposition: MoO₂Br₂ [dibromodioxomolybdenum], with no inhibitor, on two surfaces. The first is bare Mo(110), and the second is each member in turn"], "method": "Plane-wave PAW DFT, on periodic slabs. Learned potentials quenched any glass and proposed the poses and paths, and r²SCAN+rVV10 refined the lowest, so it gives the structures, bond lengths and charges. The other functionals' energies are single points on those structures, with hybrids only where the slab has a gap. A lower pose or path may exist, and only a few sorts of first reaction were searched.", "known_errors": "Such calculations failed our test of whether they predict a measured selectivity. A kinetic rule, which we fixed beforehand, turned their energies into a call of growth on one surface, on the other, or with no selectivity. It was right for 22 of 50 published cases (44%), where always saying “no selectivity” is right for 25. Of the 25 selective cases it got 6 and had 3 backwards, and it called 9 of the other 25 selective. Where all the functionals agreed it was right for 19 of 38. On 24 further cases it got 11, as does that same guess. This tests the slabs, the energies and that rule together, and says nothing of any one energy's accuracy. The simpler comparisons of rates that are given here weren't tested themselves, and neither they nor the methods' agreement should be read as a forecast of whether or where a film grows. Each surface is one small, ideal patch, which is taken to stay as it is. A rate is that of the most reactive site that was found, however scarce, so a face with few such sites can seem as reactive as one with many. Steps, grain boundaries, dirt, later reactions, the precursor's decomposition in the gas and the growth of nuclei are left out, so a ratio of first steps' rates isn't a film's selectivity. This method's transition states missed our check against measurements: r²SCAN+rVV10 put 18 of 19, mostly of small molecules on silicon and metals, lower against the gas than experiments do, and was off by 0.38 eV on average (76% of their mean size, or 3.7 decades in a rate at 250 °C), and rev-vdW-DF2 by 0.30 eV (59%). A second check judged r²SCAN+rVV10's mean errors by pass marks that we fixed beforehand. Its measurements are mostly of small molecules, and its desorptions mostly of weakly bound ones, near 200 K. The 55 free-energy barriers to desorption from metals were 22% off, mostly too high, which passes, but is no better than guessing one value for all (rev-vdW-DF2 was 30% off, mostly too low, and misses). Without Au and Ag r²SCAN+rVV10's error is 32%, which would miss. The 31 on bare oxides and graphite were 18% off, which passes (rev-vdW-DF2 was 29% off, and misses). The 20 prefactors of desorption were 1.5 decades off, mostly too high, which only just passes, but is no better than guessing one value for all. The 16 free-energy barriers to a first reaction on metals were 26% off, mostly too low, which misses (rev-vdW-DF2 was 26% off, mostly too low, and misses). The 14 free-energy barriers to a layer's decomposition on metals were 51% off, mostly too high, which misses, and is no better than guessing one value for all (rev-vdW-DF2 was 50% off, and misses). The worst was four times too high, in a perfect layer that left its fragments no free site, and 3 more layers gave no value. The 10 chances that a precursor reacts at a collision were 4.2 decades off, too high in 8, which misses, and is no better than guessing one value for all (rev-vdW-DF2 was 4.0 decades off, too high in 8, and misses). About half of those references are our estimates from the dose that saturates a face, whereas the calculation is for its best site. The 12 chances that H₂ or CH₄ reacts at a collision with a metal were 1.6 decades off, too high in 12, which passes (rev-vdW-DF2 was 1.0 decades off, too high in 10, and passes). The 43 full layers' densities were 27% off, which misses. On metals the outcome was right for 42 of 43 molecules that react on heating, and 18 of 27 that leave whole, which misses. Another 5 of its slowest cases hadn't ended. No rate was checked for a precursor of Mo, Ru or Hf, on a native oxide, or for any precursor on a layer. The hydroxylated Si₃N₄ slab isn't in its lowest form. The values here count from the slab as it was prepared, unless they say otherwise.", "definitions": "Energies are electronic ones, in eV, with no zero-point term. A binding energy, a top and a reaction energy count from the surface and the molecule apart, and are negative where they lie lower. A reaction's top is its highest saddle, or what stands in for one, and its products may lie higher still. Its barrier is that top above the whole molecule's bound state, as it's given. No barrier was searched between that state and the gas or a path's start, so the desorption barrier is taken as the binding's size. A reaction's values are those of the site where its path was followed, and its product may lie lower at another. A table of the fastest reaction's rates takes each method's own fastest at each temperature. A star marks what is bound to the surface, and ·H a molecule or ligand that has taken up a hydrogen.", "rates": {"about": "Rates are by transition-state theory, from each named method's energies on r²SCAN+rVV10's structures, with a value for each temperature. The spread is the range of the methods' logarithms. rev-vdW-DF2 and optB88-vdW are close kin, so their agreement shows little. Gases are ideal, with their translation, rigid rotation, symmetry number and spin. Calculated vibrations are r²SCAN+rVV10's harmonic ones, of the whole molecule and of the surface's light atoms that it engages. A small imaginary one counts as real, and any under 50 cm⁻¹ is raised to that. Estimated vibrations come from a rule of ours, which turns a gas's rigid motions into soft vibrations and is fitted to calculated ones, so their prefactors are only typical ones. On 919 calculated states, most of them outside that fit, it misses the free energy's thermal part by 12% on average (about 13-fold in a rate at 280 °C), and by far more with bulky ligands, so it's shifted to match a like calculated state where there is one. Where H₂ meets a precursor's fragment, the estimate for a top or an added product is instead the median of the like calculated ones, which misses those by 7% on average. Every site is taken to cover 0.2 nm², to match the calculated one, to ignore its neighbours and to trap each molecule that strikes it while it's empty. Desorption follows from that by detailed balance. “At once” marks a constant over kT/h, about 10¹³ s⁻¹, where this theory fails and no spread is given. A reaction's rate is how fast an unreacted site is converted for good, if that were its only reaction. A product can fall back until its by-product leaves, or until a further step uses it up, which is assumed to take a second. Only the time that a site spends unreacted is counted, so a rate can exceed that step's. A reaction with no barrier, whose product lies below the bound molecule, is taken straight from the gas, with no wait as that molecule, so its rate is an upper limit. An H atom that splits off an arriving molecule on a metal is assumed not to return. The rate includes the wait for a molecule, so it can't exceed the collisions, and methods that all reach that limit may still differ on the barrier. Tunnelling, other conformers and a weakly bound molecule's free gliding are left out, so the spread isn't the whole error. These are single steps on an ideal face, and not rates of growth.", "celsius": [250, 400, 550], "pressures_Pa": {"precursor": 10, "co-reactant": 100}}, "surfaces": {"Mo(110)": {"is": "bare Mo(110)", "work_function_eV": {"r²SCAN+rVV10": 4.74}}, "hydroxylated Si₃N₄": {"is": "β-Si₃N₄(0001) with 6.0 OH and 6.0 NH per nm²", "note": "The crystal's own narrow channels run straight through the slab, to its held back. Its lowest empty level lies at its back.", "slab's_band_edges_from_the_vacuum_eV": {"r²SCAN+rVV10": {"highest_filled": -6.61, "lowest_empty": -1.92}, "HSE06-D3(BJ)": {"highest_filled": -7.25, "lowest_empty": -2.17}}}}, "precursor_on_the_clean_surfaces": {"Mo(110)": {"cell": "1.12 nm², 64 atoms before the gas, 3×3 k-points and 540 eV", "doubts": ["Some of these results are doubtful; see the notes after them."], "whole_molecule": {"held_by": "4 bonds between its Mo and the face's Mo, 5 bonds between its O and the face's Mo and 5 bonds between its Br and the face's Mo", "shortest_distances_Å": {"its Mo to the face's Mo": 2.29, "its O to the face's Mo": 2.05, "its Br to the face's Mo": 2.72}, "its_most_stretched_bond": "Mo–O, by 23%", "bader_charge_of_the_bound_molecule_e": -2.35, "binding_energy_eV": {"r²SCAN+rVV10": -5.66, "rev-vdW-DF2": -5.09, "optB88-vdW": -5.04, "spread": "0.62 eV (11%)"}, "vibrations": "calculated", "desorption": {"log10_prefactor_per_second_at_400_C": 18.0, "log10_rate_constant_per_second": {"r²SCAN+rVV10": [-35.5, -23.5, -16.0], "rev-vdW-DF2": [-30.0, -19.3, -12.5], "optB88-vdW": [-29.5, -18.9, -12.2], "spread": [6.0, 4.6, 3.8]}}}, "fastest_reaction_by_r²SCAN+rVV10_at_400_C": {"equation": "MoO₂Br₂ → MoBr* + O* + O* + Br*, in which further bonds part too", "doubts": ["Some of these results are doubtful; see the notes after them."], "sort": "scission of its Mo–Br bond", "bader_charge_of_the_gas's_atoms_at_its_end_e": -2.98, "reaction_energy_eV": {"r²SCAN+rVV10": -6.62, "rev-vdW-DF2": -5.99, "optB88-vdW": -5.91, "spread": "0.71 eV (11%)"}, "vibrations": "calculated", "notes_on_the_results": {"doubts": ["No barrier was found on the path to its product, so its rate is an upper limit.", "Bonds other than its own changed too, and the energies include that.", "Its reaction energy is that of a lower form of the product, to which no way was calculated."]}}, "log10_rate_of_the_fastest_reaction_per_site_per_second": {"r²SCAN+rVV10": [4.1, 4.1, 4.0], "rev-vdW-DF2": [4.1, 4.1, 4.0], "optB88-vdW": [4.1, 4.1, 4.0], "spread": [0.0, 0.0, 0.0]}, "other_reactions": [{"equation": "MoO₂Br₂ → MoOBr₂* + O*", "doubts": ["Some of these results are doubtful; see the notes after them."], "r²SCAN+rVV10": {"reaction_energy_eV": -6.07}, "notes_on_the_results": {"doubts": ["At 400 °C its product mostly falls back.", "Its saddle is DFT's version of a proposed path's top, and wasn't joined to the reactants and the product, so a higher one may lie on the way."]}}], "notes_on_the_results": {"doubts": ["The bound molecule has a bond far longer than in the gas (Mo–O, by 23%), so it's only loosely called whole."]}}, "hydroxylated Si₃N₄": {"cell": "1.50 nm², 150 atoms before the gas, 1×1 k-points and 540 eV", "whole_molecule": {"held_by": "1 bond between its Mo and the face's O and 2 hydrogen bonds between its O and the face's H", "shortest_distances_Å": {"its Mo to the face's O": 2.24, "its O to the face's H": 1.86}, "bader_charge_of_the_bound_molecule_e": -0.08, "binding_energy_eV": {"r²SCAN+rVV10": -0.83, "rev-vdW-DF2": -0.64, "optB88-vdW": -0.83, "HSE06-D3(BJ)": -0.91, "ωB97M-V": -0.78, "spread": "0.27 eV (33%)"}, "vibrations": "calculated", "desorption": {"log10_prefactor_per_second_at_400_C": 17.8, "log10_rate_constant_per_second": {"r²SCAN+rVV10": [10.8, 12.4, "at once"], "rev-vdW-DF2": [12.6, "at once", "at once"], "optB88-vdW": [10.8, 12.4, "at once"], "HSE06-D3(BJ)": [10.0, 11.7, 12.8], "ωB97M-V": [11.2, 12.7, "at once"], "spread": [2.6, null, null]}}}, "fastest_reaction_by_r²SCAN+rVV10_at_400_C": {"equation": "O–H* + MoO₂Br₂ → O–MoO₂Br* + HBr", "sort": "exchange of its Br with the face's O–H", "lengths_at_its_top_Å": {"O–H, parting": 1.32, "H–Br, forming": 1.62, "Mo–O, forming": 1.95}, "barrier_eV": {"r²SCAN+rVV10": 1.02, "rev-vdW-DF2": 0.99, "optB88-vdW": 0.99, "HSE06-D3(BJ)": 0.98, "ωB97M-V": 0.99, "spread": "0.04 eV (4%)"}, "reaction_energy_with_the_by_product_in_the_gas_eV": {"r²SCAN+rVV10": 0.11, "rev-vdW-DF2": 0.2, "optB88-vdW": 0.04, "HSE06-D3(BJ)": -0.05, "ωB97M-V": -0.03, "spread": "0.25 eV (227%)"}, "desorption_barrier_of_the_by_product_eV": {"r²SCAN+rVV10": 0.25, "rev-vdW-DF2": 0.19, "optB88-vdW": 0.24, "HSE06-D3(BJ)": 0.26, "ωB97M-V": 0.18, "spread": "0.08 eV (32%)"}, "vibrations": "calculated", "log10_prefactor_per_second_at_400_C": 13.8}, "log10_rate_of_the_fastest_reaction_per_site_per_second": {"r²SCAN+rVV10": [-1.7, -1.4, -1.2], "rev-vdW-DF2": [-3.2, -2.6, -2.1], "optB88-vdW": [-1.4, -1.2, -1.0], "HSE06-D3(BJ)": [-0.5, -0.4, -0.4], "ωB97M-V": [-1.9, -1.5, -1.3], "spread": [2.7, 2.2, 1.7]}, "other_reactions": [{"equation": "O–H* + MoO₂Br₂ → O–MoOBr₂(OH)*", "r²SCAN+rVV10": {"reaction_energy_eV": -0.55}, "notes_on_the_results": {"doubts": ["At 400 °C its product mostly falls back.", "A path with a saddle 0.18 eV lower was passed over, for its poorer product or its other stages."]}}, {"equation": "MoO₂Br₂ → MoO₂Br₂(HO)*, with what it took from the face in brackets", "doubts": ["Some of these results are doubtful; see the notes after them."], "r²SCAN+rVV10": {"reaction_energy_eV": -0.55}, "notes_on_the_results": {"doubts": ["At 400 °C its product mostly falls back.", "Its reaction energy is that of a lower form of the product, to which no way was calculated."]}}]}}, "co_reactant_on_the_clean_surface": {"Mo(110)": {"cell": "1.12 nm², 64 atoms before the gas, 3×3 k-points and 510 eV", "whole_molecule": {"held_by": "2 bonds between its H and the face's Mo", "shortest_distances_Å": {"its H to the face's Mo": 1.88}, "its_most_stretched_bond": "H–H, by 17%", "bader_charge_of_the_bound_molecule_e": -0.17, "binding_energy_eV": {"r²SCAN+rVV10": -0.5, "rev-vdW-DF2": -0.4, "optB88-vdW": -0.35, "spread": "0.15 eV (30%)"}, "vibrations": "calculated", "desorption": {"log10_prefactor_per_second_at_400_C": 14.4, "log10_rate_constant_per_second": {"r²SCAN+rVV10": [10.2, 11.2, 11.7], "rev-vdW-DF2": [11.1, 11.9, 12.3], "optB88-vdW": [11.6, 12.3, 12.6], "spread": [1.4, 1.1, 0.9]}}}, "fastest_reaction_by_r²SCAN+rVV10_at_400_C": {"equation": "H₂ → H* + H*", "doubts": ["Some of these results are doubtful; see the notes after them."], "sort": "scission of its H–H bond", "lengths_at_its_top_Å": {"H–H, parting": 1.06}, "bader_charge_of_the_gas's_atoms_at_its_end_e": -0.98, "barrier_eV": {"r²SCAN+rVV10": 0.05, "rev-vdW-DF2": 0.07, "optB88-vdW": 0.08, "spread": "0.03 eV"}, "top_eV": {"r²SCAN+rVV10": -0.45, "rev-vdW-DF2": -0.34, "optB88-vdW": -0.27, "spread": "0.18 eV (40%)"}, "reaction_energy_eV": {"r²SCAN+rVV10": -1.62, "rev-vdW-DF2": -1.41, "optB88-vdW": -1.33, "spread": "0.29 eV (18%)"}, "vibrations": "calculated", "log10_prefactor_per_second_at_400_C": 13.0, "notes_on_the_results": {"doubts": ["By r²SCAN+rVV10 at 400 °C its H could return within a second, so its rate holds only if that H is carried off."]}}, "log10_rate_of_the_fastest_reaction_per_site_per_second": {"r²SCAN+rVV10": [6.2, 6.2, 6.1], "rev-vdW-DF2": [6.2, 6.1, 6.0], "optB88-vdW": [6.2, 6.0, 5.9], "spread": [0.0, 0.2, 0.2]}}}, "co_reactant_on_what_the_precursor_leaves_at_250_C": {"hydroxylated Si₃N₄": {"the_fragment": "It's the product of O–H* + MoO₂Br₂ → O–MoO₂Br* + HBr. The fragment is taken as given. By r²SCAN+rVV10 at 250 °C and 10 Pa it forms at 10^-1.7 s⁻¹ for each site. An atom that is called the face's may be the fragment's.", "cell": "1.50 nm², 153 atoms before the gas, 1×1 k-points and 540 eV", "whole_molecule": {"held_by": "no bond or hydrogen bond, going by distances", "shortest_distances_Å": {"its H to the face's H": 2.29}, "bader_charge_of_the_bound_molecule_e": 0.0, "binding_energy_eV": {"r²SCAN+rVV10": -0.08, "rev-vdW-DF2": -0.06, "optB88-vdW": -0.09, "HSE06-D3(BJ)": -0.1, "ωB97M-V": -0.1, "spread": "0.04 eV"}, "vibrations": "calculated", "desorption": {"log10_rate_constant_per_second": {"r²SCAN+rVV10": ["at once", "at once", 13.1], "rev-vdW-DF2": ["at once", "at once", 13.2], "optB88-vdW": ["at once", 13.1, 13.0], "HSE06-D3(BJ)": ["at once", 13.1, 13.0], "ωB97M-V": [13.0, 13.0, 13.0], "spread": [null, null, 0.2]}}}, "fastest_reaction_by_r²SCAN+rVV10_at_400_C": {"equation": "MoO₂Br* + H₂ → MoHO₂* + HBr", "sort": "transfer of its hydrogen to the fragment's Br", "lengths_at_its_top_Å": {"H–H, parting": 1.1, "H–Br, forming": 1.63, "Mo–H, forming": 1.81}, "barrier_eV": {"r²SCAN+rVV10": 1.4, "rev-vdW-DF2": 1.46, "optB88-vdW": 1.52, "HSE06-D3(BJ)": 1.38, "ωB97M-V": 1.51, "spread": "0.14 eV (10%)"}, "top_eV": {"r²SCAN+rVV10": 1.32, "rev-vdW-DF2": 1.39, "optB88-vdW": 1.42, "HSE06-D3(BJ)": 1.28, "ωB97M-V": 1.41, "spread": "0.14 eV (11%)"}, "reaction_energy_with_the_by_product_in_the_gas_eV": {"r²SCAN+rVV10": 1.51, "rev-vdW-DF2": 1.45, "optB88-vdW": 1.54, "HSE06-D3(BJ)": 1.35, "ωB97M-V": 1.25, "spread": "0.29 eV (19%)"}, "desorption_barrier_of_the_by_product_eV": {"r²SCAN+rVV10": 0.36, "rev-vdW-DF2": 0.26, "optB88-vdW": 0.34, "HSE06-D3(BJ)": 0.36, "ωB97M-V": 0.34, "spread": "0.10 eV (28%)"}, "vibrations": "calculated", "log10_prefactor_per_second_at_400_C": 10.0}, "log10_rate_of_the_fastest_reaction_per_site_per_second": {"r²SCAN+rVV10": [-9.7, -6.8, -5.0], "rev-vdW-DF2": [-10.4, -7.4, -5.5], "optB88-vdW": [-10.7, -7.6, -5.7], "HSE06-D3(BJ)": [-9.3, -6.5, -4.8], "ωB97M-V": [-10.6, -7.5, -5.6], "spread": [1.4, 1.1, 0.9]}, "other_reactions": [{"equation": "MoO₂Br* + H₂ → MoHOBr(OH)*", "r²SCAN+rVV10": {"top_eV": 1.5, "reaction_energy_eV": 0.26}, "notes_on_the_results": {"doubts": ["At 400 °C its product mostly falls back."]}}]}}, "comparison": {"about": "These are calculated steps on ideal slabs, and no forecast of whether or where a film grows, even where the methods agree. A rule that we built on such steps called 22 of 50 published cases of selective deposition rightly (44%), where always saying “no selectivity” gets 25. What follows comes from the same states as the rates above. The precursor's uptake is how often an empty site gains it for at least a second. Where the bound molecule stays that long, every collision is assumed to count, less any that a calculated saddle before that state turns back. Otherwise it's the collisions times the chance of its likeliest reaction that leaves its central atom there. It has a range where a product can fall back or carry that atom off, or where the whole molecule, if it ignored its neighbours, would fill most sites but leaves within a second, as the further step that uses that state up takes a second or no time. Where r²SCAN+rVV10 has a by-product leave within that second, its calculated exit is the further step, and gives no range.", "log10_of_the_precursor's_uptake_on_Mo(110)_over_that_on_hydroxylated Si₃N₄": {"r²SCAN+rVV10": [5.9, 5.5, 5.2], "rev-vdW-DF2": [7.4, 6.7, 6.1], "optB88-vdW": [5.6, 5.3, 5.0], "spread": [1.8, 1.4, 1.1]}, "at_400_C": "By r²SCAN+rVV10, on Mo(110) the precursor binds by 5.7 eV and stays, and is assumed to be taken up at every collision, which is an upper limit, as any barrier on its way in is left out. On Mo(110) its bound state already has a bond far longer than in the gas, and so is partly reacted. On hydroxylated Si₃N₄ the precursor is taken up by reacting (O–H* + MoO₂Br₂ → O–MoO₂Br* + HBr), at about 10^-1 s⁻¹. Its calculated uptake is at least tenfold faster on Mo(110) by all 3 methods."}, "run_times": {"about": "Measured hours of all the calculations that this pair draws on, most of which other records share. A card is a GPU.", "programs": ["dft", "dft", "PET-MAD-S 1.6.0", "dft-python", "simple-dftd3 1.7"], "r²SCAN+rVV10": {"core_hours": 456.35, "card_hours": 0.01}, "rev-vdW-DF2": {"core_hours": 26.82}, "optB88-vdW": {"core_hours": 28.39}, "HSE06-D3(BJ)": {"core_hours": 47.16, "card_hours": 0.01}, "ωB97M-V": {"core_hours": 91.74, "card_hours": 0.01}, "searches, and other runs": {"core_hours": 289.18, "card_hours": 0.17}}}